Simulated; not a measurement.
{"formula": "HfNb2Sb", "space_group": "Cmcm", "property": "Bader charges", "method": {"name": "r²SCAN, with Bader's analysis of the density", "program": "our DFT code", "known_error": "In our tests on over 100 crystals, our DFT code's and VASP's mean charges of an element differed by 0.01 e in the median, and by about 0.3 e at most, in perchlorates, where our DFT code's match a calculation with all the electrons."}, "notes": ["A Bader charge is not an oxidation state: in a salt it's usually smaller, and in an alloy it also counts how the atoms share the space.", "Our own script averages the atoms' charges, and gives any maximum of the density on a bond between two like atoms of a non-metal or metalloid to those atoms.", "Electrons between the atoms, as in an electride, count as an atom's unless the density has a maximum there.", "The values leave out spin–orbit coupling."], "values": {"mean_charges_e": {"Hf": 1.21, "Nb": 0.2, "Sb": -1.61}, "mean_basin_volumes_Å3": {"Hf": 16.9, "Nb": 17.9, "Sb": 27.4}}, "structure": {"cell": {"a": 4.387, "b": 20.223, "c": 3.616}, "sites": [["Hf", "4c", 0, 0.1937, 0.25], ["Nb", "4c", 0, 0.556, 0.25], ["Nb", "4c", 0, 0.9396, 0.25], ["Sb", "4c", 0, 0.3372, 0.25]], "relaxed_in": "r²SCAN", "starting_structure": "a calculated one from the Alexandria database"}, "ground_state": {"method": "r²SCAN", "program": "our DFT code", "energy_above_hull_meV_per_atom": 49, "magnetic_order": "none"}, "run_times": {"this_property": ["Our DFT code, r²SCAN single point with Bader charges (8 atoms, 576 k-points): 43 s on 4 vCPUs (AMD EPYC)."]}}